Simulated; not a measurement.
{"reaction": "Ti(OMe)4 + HF → TiF(OMe)3 + MeOH", "what": "Exchange of OMe in tetramethoxotitanium with HF, in the gas", "ligands": {"OMe": "methoxo"}, "about": "Each species is calculated as one uncharged molecule in vacuum, in its lowest form found, whatever its form in a real solid, liquid or vapour. Molecules are chosen to fill series, and some have never been made.", "series": ["Exchange of OMe in M(OMe)4 with HF, in the gas", "Exchange of X in Ti(OMe)3X with HF, in the gas", "Exchange of X in TiX4 with HF, in the gas", "Exchange of OMe in Ti(OMe)3Z with HF, in the gas", "Exchange of OMe in Ti(OMe)4 with a co-reactant, in the gas"], "method": {"program": "The DFT code, in Gaussian basis sets, with all electrons and scalar relativity (X2C).", "structures": "Shapes, conformers and spins were searched with the learned potential OrbMol-v2. The lowest few of each spin were then relaxed in PBE0-D3(BJ), which also gave the harmonic vibrations. That used x2c-TZVPPall on C and H, and the energies' basis on other atoms.", "energies": "Single points on those structures, each with a search for lower electronic states, in x2c-TZVPPall (quadruple zeta from K on) with added diffuse functions, and with no counterpoise correction. Open shells are unrestricted, and so is a singlet where that lowers it. Each species has the spin that is lowest in ωB97M-V, which is the main method. ωB97M(2) is a double hybrid.", "CCSD(T)": "On restricted Hartree–Fock orbitals, in x2c-TZVPPall, plus MP2's change on going to x2c-QZVPPall with added diffuse functions. Hf to Hg instead have cc-pwCVTZ-PP and cc-pwCVQZ-PP, with core potentials. The valence is correlated, with any shells just under it, and the rest is frozen. It isn't extrapolated to a complete basis.", "thermal_terms": "An ideal gas at 1 bar, of rigid rotors with PBE0-D3(BJ)'s unscaled harmonic vibrations. The entropy of modes under about 100 cm⁻¹ is damped by Grimme's formula. Only one conformer counts, so entropies and free energies of floppy molecules are rough. All the methods share these terms, and the spin–orbit shift.", "charges_and_bond_orders": "Intrinsic charges and spin populations come from the DFT code's own form of intrinsic atomic orbitals, and bond orders are Wiberg–Mayer indices in similar orbitals.", "spin_orbit_coupling": "Only degenerate radicals' first-order lowering is counted, from their PBE0 orbitals, or for a free atom from the DFT code's built-in PBE atom."}, "check_against_measurements": "This reaction counts as unchecked, as the check had too few cases like it. On 30 measured exchange enthalpies (nearly all the mean, per ligand, of replacing all of a centre's halides, methyls or hydrides with HF or water), ωB97M-V is off by a mean of 5 kJ/mol (11%), and passes the marks that were set beforehand.", "check_of_the_search": "Of 139 random reactions that were searched again, with 2.5 times the effort and other random starts, 0 of 263 species and 2 of 32 saddles came out over 4 kJ/mol lower. The largest fall in a barrier was 41 kJ/mol (13%). The reaction enthalpies moved by a mean of 0.1 kJ/mol (0.04%). That leaves out 1 whose repeat hadn't ended.", "products_less_reactants": {"enthalpy_at_298_K_kJ_per_mol": {"ωB97M-V": -49.2, "PBE0-D3(BJ)": -46.1, "r²SCAN-D4": -49.4, "ωB97M(2)": -46.3, "CCSD(T)": -39.6}, "agreement": "The 5 values agree on its sign. They span 10 kJ/mol, or 20% of ωB97M-V's.", "its_parts_kJ_per_mol": {"ωB97M-V electronic energy": -53.2, "spin–orbit shift": 0.0, "PBE0-D3(BJ) zero-point energy": 8.2, "heating to 298 K": -4.2}, "PBE0-D3(BJ)_entropy_at_298_K_J_per_mol_K": 15, "ωB97M-V_Gibbs_energy_at_1_bar_kJ_per_mol": {"298 K": -54, "500 K": -59, "700 K": -63}, "D3(BJ)_dispersion's_part_of_PBE0's_value_kJ_per_mol": 4.9}, "barrier": {"path": "One step, in the reactant's spin, in which one molecule of the co-reactant binds to the centre, and passes a hydrogen to the leaving ligand's donor atom. No other mechanism was searched, and one may be faster. Any complex of the two reactants isn't calculated here. Where a Lewis acid meets a base such as NH3 or H2O, the barrier from their complex can be higher by 100 kJ/mol or more.", "search": "It's the lowest found in 40 tries with the learned potential OrbMol-v2, refined in PBE0-D3(BJ). Only the potential's own saddle, which lies close by, was followed downhill to both sides.", "check_against_measurements": "This kind of step is unchecked, as the check had no such case. A check on 9 measured activation energies (of β-hydride elimination from alkyls of B, Al and Ga, and of the decay of SiH4, Si2H6 and GeH4) missed its marks, as only 5 gave a saddle in PBE0. With ωB97M-V added for such saddles, 9 of the same cases give one, and ωB97M-V is off by a mean of 10 kJ/mol (6.3%), and most on Si2H6, whose saddle lies under its products. Its changes between like molecules are 83% off, and too few are clear for a verdict.", "notes": ["The saddle lies below the separate reactants, which first bind to each other."], "from_the_separate_reactants_to_the_saddle_without_tunnelling": {"enthalpy_at_298_K_kJ_per_mol": {"ωB97M-V": -29.4, "PBE0-D3(BJ)": -29.4, "r²SCAN-D4": -42.0, "ωB97M(2)": -28.8, "CCSD(T)": -27.6}, "agreement": "The 5 values agree on its sign. They span 14 kJ/mol, or 49% of ωB97M-V's.", "its_parts_kJ_per_mol": {"ωB97M-V electronic energy": -26.1, "spin–orbit shift": 0.0, "PBE0-D3(BJ) zero-point energy": 4.4, "heating to 298 K": -7.7}, "PBE0-D3(BJ)_entropy_at_298_K_J_per_mol_K": -159, "ωB97M-V_Gibbs_energy_at_1_bar_kJ_per_mol": {"298 K": 18, "500 K": 48, "700 K": 77}, "D3(BJ)_dispersion's_part_of_PBE0's_value_kJ_per_mol": -7.7}, "saddle_in_PBE0-D3(BJ)": {"imaginary_wavenumber_cm⁻¹": 376, "breaking": [{"bond": "F–H", "length_Å": 1.118, "order": 0.39}, {"bond": "Ti–O", "length_Å": 1.969, "order": 0.52}], "forming": [{"bond": "O–H", "length_Å": 1.217, "order": 0.4}, {"bond": "Ti–F", "length_Å": 2.253, "order": 0.19}], "moving_hydrogen's_intrinsic_charge_e": 0.42, "centre's_intrinsic_charge_e": 1.54, "atoms_Å": "Ti 0.000 0.000 0.000; C -1.551 0.036 2.555; O -0.766 -0.494 1.528; H -1.398 1.115 2.645; H -2.610 -0.158 2.359; H -1.282 -0.442 3.501; C 0.715 -2.016 -2.045; O 0.504 -1.541 -0.751; H 1.754 -1.856 -2.351; H 0.060 -1.508 -2.762; H 0.508 -3.089 -2.080; C -1.875 1.823 -1.510; O -1.061 0.724 -1.229; H -1.721 2.136 -2.546; H -1.636 2.659 -0.847; H -2.928 1.555 -1.382; C 3.005 0.230 0.670; O 1.802 0.772 0.187; H 3.152 -0.767 0.250; H 2.992 0.150 1.761; H 3.841 0.866 0.373; F 0.136 2.071 0.876; H 1.166 1.682 0.686"}}, "rates": {"method": "Transition-state theory for this one path, with no tunnelling or recrossing, for a free precursor molecule in 100 Pa of the co-reactant. It's capped where the step or its reverse would outrun the collisions of hard spheres 5 Å across. Where the two bind by over about 90 kJ/mol, most of the precursor can be held as their complex, and reacts more slowly than this. It's the forward rate alone, in the high-pressure limit, so a small molecule at a reactor's pressure can be far slower, and a surface far faster. The rates aren't checked against measurements, and an error of 10 kJ/mol changes one 8-fold at 300 °C. The methods share their entropies, whose error can be tenfold too, and isn't in the spread.", "200 °C": {"log10_of_the_rate_per_s": {"ωB97M-V": 5.1, "PBE0-D3(BJ)": 5.1, "r²SCAN-D4": 6.5, "ωB97M(2)": 5.1, "CCSD(T)": 4.9}, "spread_across_methods_in_powers_of_ten": 1.6, "in_ωB97M-V": {"set_by": "the saddle", "ΔH_kJ_per_mol": -31, "log10_of_the_prefactor_of_exp(−ΔH/RT)_per_s": 1.7}}, "300 °C": {"log10_of_the_rate_per_s": {"ωB97M-V": 4.7, "PBE0-D3(BJ)": 4.7, "r²SCAN-D4": 5.9, "ωB97M(2)": 4.7, "CCSD(T)": 4.6}, "spread_across_methods_in_powers_of_ten": 1.3, "in_ωB97M-V": {"set_by": "the saddle", "ΔH_kJ_per_mol": -31, "log10_of_the_prefactor_of_exp(−ΔH/RT)_per_s": 1.9}}, "400 °C": {"log10_of_the_rate_per_s": {"ωB97M-V": 4.4, "PBE0-D3(BJ)": 4.5, "r²SCAN-D4": 5.4, "ωB97M(2)": 4.4, "CCSD(T)": 4.3}, "spread_across_methods_in_powers_of_ten": 1.1, "in_ωB97M-V": {"set_by": "the saddle", "ΔH_kJ_per_mol": -31, "log10_of_the_prefactor_of_exp(−ΔH/RT)_per_s": 2.0}}}, "species": [{"species": "Ti(OMe)4", "name": "tetramethoxotitanium", "formula": "C4H12O4Ti", "spin": "singlet", "starts_relaxed": {"by the learned potential": 32, "by DFT, until clearly higher": 2}, "in_PBE0-D3(BJ)": {"bonds_to_the_centre": [{"ligand": "OMe", "count": 4, "distances_Å": {"Ti–O": 1.792}, "bond_order": 0.96, "relaxed_force_constant_N_per_m": 346, "ligand's_intrinsic_charge_e": -0.38}], "angles_degrees": {"O–Ti–O": [109, 110]}, "centre's_charge_e": {"intrinsic": 1.51, "Bader": 2.32}, "dipole_moment_D": 0.08, "highest_filled_level_eV": -7.65, "orbital_gap_eV": 7.07, "zero_point_energy_kJ_per_mol": 436.7, "entropy_at_298_K_J_per_mol_K": 522, "strongest_harmonic_infrared_bands_[cm⁻¹,km/mol]": [[644, 595], [1167, 660], [1192, 1171], [3005, 403], [3076, 275]], "atoms_Å": "Ti 0.000 0.000 0.000; C -1.435 -0.094 2.677; O -1.194 -0.239 1.314; H -0.596 0.398 3.181; H -2.335 0.509 2.838; H -1.592 -1.073 3.140; C 0.354 -2.254 -2.008; O 0.362 -1.560 -0.803; H 1.362 -2.606 -2.247; H 0.006 -1.621 -2.831; H -0.305 -3.126 -1.939; C -1.805 1.880 -1.556; O -0.682 1.138 -1.204; H -2.161 1.580 -2.547; H -1.558 2.946 -1.591; H -2.620 1.736 -0.839; C 2.861 0.397 0.924; O 1.514 0.661 0.696; H 3.149 -0.582 0.526; H 3.071 0.407 1.998; H 3.481 1.162 0.447"}}, {"species": "HF", "name": "hydrogen fluoride", "formula": "HF", "smiles": "F", "spin": "singlet"}, {"species": "TiF(OMe)3", "name": "fluorotrimethoxotitanium", "formula": "C3H9FO3Ti", "spin": "singlet", "starts_relaxed": {"by the learned potential": 32, "by DFT, until clearly higher": 2}, "in_PBE0-D3(BJ)": {"bonds_to_the_centre": [{"ligand": "F", "count": 1, "distances_Å": {"Ti–F": 1.785}, "bond_order": 0.77, "relaxed_force_constant_N_per_m": 388, "ligand's_intrinsic_charge_e": -0.52}, {"ligand": "OMe", "count": 3, "distances_Å": {"Ti–O": 1.775}, "bond_order": 1.01, "relaxed_force_constant_N_per_m": 377, "ligand's_intrinsic_charge_e": -0.35}], "angles_degrees": {"F–Ti–O": [110], "O–Ti–O": [109]}, "centre's_charge_e": {"intrinsic": 1.56, "Bader": 2.35}, "dipole_moment_D": 3.5, "highest_filled_level_eV": -8.15, "orbital_gap_eV": 7.23, "zero_point_energy_kJ_per_mol": 334.5, "entropy_at_298_K_J_per_mol_K": 472, "strongest_harmonic_infrared_bands_[cm⁻¹,km/mol]": [[652, 383], [726, 235], [1171, 276], [1193, 946], [3016, 240]], "atoms_Å": "Ti 0.000 0.000 0.000; F 0.753 -1.288 -0.980; C 1.897 2.201 0.932; O 1.263 0.970 0.784; H 2.944 2.121 0.626; H 1.865 2.516 1.979; H 1.412 2.970 0.321; C -2.226 1.562 -1.394; O -0.979 1.053 -1.042; H -3.005 1.201 -0.714; H -2.481 1.256 -2.412; H -2.209 2.655 -1.356; C -1.300 -0.944 2.597; O -1.038 -0.722 1.247; H -2.312 -0.609 2.842; H -0.589 -0.403 3.230; H -1.225 -2.012 2.821"}}, {"species": "MeOH", "name": "methanol", "formula": "CH4O", "smiles": "CO", "spin": "singlet"}], "run_times": ["search over shapes, conformers and spins, with the learned potential OrbMol-v2, 4 runs (2 to 21 atoms): 10 to 116 s each on 4 vCPUs (AMD EPYC).", "PBE0-D3(BJ) relaxations and vibrations, in the DFT code, 2 runs (17 to 21 atoms): 150 to 201 s each on 8 vCPUs (AMD EPYC).", "single points in four functionals, with PBE0's charges and bond orders, in the DFT code, 3 runs (17 to 23 atoms): 89 to 153 s each on 8 vCPUs (AMD EPYC).", "PBE0-D3(BJ) relaxations and vibrations, in the DFT code, 2 runs (2 to 6 atoms): 4 to 16 s each on 4 vCPUs (AMD EPYC).", "single points in four functionals, with PBE0's charges and bond orders, in the DFT code, 2 runs (2 to 6 atoms): 9 to 20 s each on 4 vCPUs (AMD EPYC).", "CCSD(T) in a triple-zeta basis, and MP2 in a quadruple-zeta one, in the DFT code (21 atoms): 356 s on 32 vCPUs (AMD EPYC).", "CCSD(T) in a triple-zeta basis, and MP2 in a quadruple-zeta one, in the DFT code, 2 runs (2 to 6 atoms): 3 to 5 s each on 4 vCPUs (AMD EPYC).", "CCSD(T) in a triple-zeta basis, and MP2 in a quadruple-zeta one, in the DFT code (17 atoms): 349 s on 16 vCPUs (AMD EPYC).", "search for the saddle point, with the learned potential OrbMol-v2 (23 atoms): 571 s on 4 vCPUs (AMD EPYC).", "PBE0-D3(BJ) saddle search and vibrations, in the DFT code (23 atoms): 219 s on 8 vCPUs (AMD EPYC).", "CCSD(T) in a triple-zeta basis, and MP2 in a quadruple-zeta one, in the DFT code (23 atoms): 26 s on one H200."]}